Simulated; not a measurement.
{"formula": "Y6GaS4", "space_group": "Cmcm", "property": "electric field gradients and quadrupole couplings", "method": {"name": "r²SCAN", "program": "dft", "known_error": "In our tests on 74 crystals, 83 quadrupole couplings of various elements lay typically 10% from the measured ones, and within 25% four times in five, though small ones can be far off."}, "notes": ["The gradients are for atoms at rest. Vzz is the tensor's principal value of largest size. A coupling is the size of eQVzz/h, for the isotope's tabulated quadrupole moment Q (Stone, IAEA, INDC(NDS)-0833, 2021). A site's number counts its element's sites in the structure's order."], "caution": "Some of these results are doubtful; see the notes after them.", "structure": {"cell": {"a": 3.906, "b": 12.965, "c": 19.953}, "sites": [["Y", "4a", 0, 0, 0], ["Y", "4c", 0, 0.1642, 0.25], ["Y", "8f", 0, 0.2725, 0.5854], ["Y", "8f", 0, 0.454, 0.1632], ["Ga", "4c", 0, 0.8348, 0.25], ["S", "8f", 0, 0.0906, 0.1229], ["S", "8f", 0, 0.3619, 0.0399]], "relaxed_in": "r²SCAN", "starting_structure": "a calculated one from the Alexandria database"}, "values": {"sites": {"Y1": {"Vzz_1e21_V_per_m2": -2.64, "asymmetry": 0.06}, "Y2": {"Vzz_1e21_V_per_m2": -3.31, "asymmetry": 0.17}, "Y3": {"Vzz_1e21_V_per_m2": -0.63, "asymmetry": 0.88}, "Y4": {"Vzz_1e21_V_per_m2": -2.72, "asymmetry": 0.0}, "Ga": {"Vzz_1e21_V_per_m2": -2.44, "asymmetry": 0.44, "Vzz_axis": "along b", "isotope": "69Ga", "quadrupole_coupling_size_MHz": 10.1, "highest_NQR_line_MHz": 5.21}, "S1": {"Vzz_1e21_V_per_m2": -1.16, "asymmetry": 0.1, "isotope": "33S", "quadrupole_coupling_size_MHz": 1.94, "highest_NQR_line_MHz": 0.972}, "S2": {"Vzz_1e21_V_per_m2": -0.41, "asymmetry": 0.61, "isotope": "33S", "quadrupole_coupling_size_MHz": 0.696, "highest_NQR_line_MHz": 0.369}}}, "ground_state": {"method": "r²SCAN", "program": "dft", "energy_above_hull_meV_per_atom": 0, "magnetic_order": "none"}, "notes_on_the_results": {"notes": ["By Löwdin's projections, Ga's p orbital along the axis of Vzz holds 0.95 electrons, and the two across it 0.89 each on average. These counts move charge from anions to cations, so they compare only between sites with like neighbours, and to about 0.03 electron. In our tests an imbalance of under 0.2 electron followed the gradient poorly.", "At Y1, Y2, Y3, Y4, S1 and S2, a coarser mesh of k-points may change the gradient by up to a quarter, or by 0.04 × 10²¹ V/m² where it is small.", "Where the asymmetry is near 1, Vzz's sign and axis say little."]}, "run_times": {"this_property": ["r²SCAN single point with electric field gradients, 2 runs (22 atoms): 21 s (216 k-points) and 31 s (480 k-points) on 16 vCPUs (AMD EPYC).", "r²SCAN single point (22 atoms, 216 k-points): 29 s on 16 vCPUs (AMD EPYC).", "Together these used 22 vCPU-minutes."]}}